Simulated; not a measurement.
{"fragment": "H2", "formula": "H2", "covered_by": "F*, 21 in the cell, or 16.9 a nm²", "face": "tetragonal MoSi₂(112)", "about": "Part of a network of reactions for the thermal atomic layer deposition of MoSi2 on itself. The slab was cut from the crystal at rev-vdW-DF2's lattice (a = 3.215, c = 7.867 Å), and is 8.3 Å thick, with its lowest 57% of atoms held and Si outermost. In rev-vdW-DF2 it had the lowest surface energy of 19 endings of 9 low-index faces that aren't polar, each in its smallest cell, at chemical potentials midway between those of the film's equilibria with its two neighbouring solids. In rev-vdW-DF2's tests of this slab with Cl, CO and an adatom, a finer k-mesh than the energies' moved an energy of adsorption by up to 0.02 eV (1.8%), a wider cell (where the site was the same) by 0.03 eV (2.3%), and more held layers by 0.09 eV (7.4%), where the percentages are of those energies' mean size. Its outer atoms shift off their symmetric places, in patterns that lie within 0.02 eV a cell of one another. The film is taken to be this form of the crystal, though it may grow in another, or be amorphous.", "method": "Plane-wave PAW DFT in our DFT code. rev-vdW-DF2 made the structures and vibrations, from starts that learned potentials proposed, and r²SCAN+rVV10, optB88-vdW and RPBE are single points on those structures. optB88-vdW is close kin to rev-vdW-DF2, so their agreement shows little. RPBE has no dispersion, so it binds large fragments too weakly, to the slab and to each other. A star marks what is adsorbed. Energies are electronic, with no zero-point energy unless they say so. PET-MAD ran with D3 dispersion. The slab is Mo24Si60, with its lowest 48 atoms held, in a cell of 1.24 nm² by 25 Å, with a dipole correction. Its k-mesh is 2×2 shifted for structures and 3×3 for energies, which are extrapolated from a Gaussian smearing of 0.2 eV. Each energy had a search for lower electronic states. rev-vdW-DF2's also tested for a magnet, and the other methods have spin only where it found one. In a bond or a structure the slab's atoms are marked (s) and the layer's (l), and z is from the slab's highest atom under the layer alone. Atoms count as bonded within 1.22 times the sum of their covalent radii plus 0.1 Å, and hollows of different stacking aren't told apart. Wavenumbers are with the slab held still, so by the reduced mass the stretch of a bond to one of its atoms is too low, by up to about half where that atom is much the lighter. The layer is held still too, so the stretch of a heavy atom's bond to one of its light atoms can be several times too low. The layer's copies are spectators, and whatever the equation names is added to them. Every structure has that same count, which stay whole on the slab but are arranged anew, and its energy is taken against the layer alone, as its own search arranged it, which needn't be the lowest way. What is added can squeeze the spectators into the rest of a small cell, which can cost more than on a wide face at this coverage. Only a metal atom that is added, bare or in a complex, may bond to spectators, and not if one of its ligands is their like. Any other bond to one counts as another species, and so as another step. Whether such a layer would form, or last at a process's temperature, isn't tested here.", "the_layer_alone_in_rev-vdW-DF2": {"copies_by_their_bonds": {"F to 1 Si": 11, "F to 2 Si": 6, "F to 1 Mo and 1 Si": 4}, "it_rebuilds_the_face": "It moves atoms of the slab by up to about 1.4 Å."}, "known_errors": ["Against 9 binding energies of H, O and small molecules on Ru, Rh and Ir, derived from measurements, the mean absolute error was 0.33 eV (29% of the mean size) in rev-vdW-DF2, 0.49 (43%) in r²SCAN+rVV10, 0.33 (29%) in optB88-vdW and 0.29 (25%) in RPBE. In rev-vdW-DF2, all of them were too strong. RPBE's error is mostly that of NH₃ and two alkanes, which it binds too weakly or not at all. In rev-vdW-DF2, 7 differences between them of over 0.2 eV (0.61 on average) were 25% off, and 100% had the right sign. So rev-vdW-DF2 missed our pass mark (0.2 eV and 25%, with differences under 50% off and 85% right in sign). Trends between faces are barely tested. No measured case had a halogen, a precursor or a large ligand, or was on Mo or a compound.", "That check is of clean faces. Among spectators only two values were checked, water's binding among O on Ru and CO's barrier to burning among O on Rh (with 0.44 of a layer, against the measured 0.5), and the mean absolute error was 0.18 eV (20% of the mean size) in rev-vdW-DF2, 0.33 (37%) in r²SCAN+rVV10, 0.18 (21%) in optB88-vdW and 0.27 (30%) in RPBE. These are too few for a pass.", "A lower arrangement may exist. A fragment that is no step's reactant has seldom had such a start.", "Of 161 random states and tops on covered faces, a search twice as long from another seed found one lower by over 0.1 eV for 29 (18%), by 1.12 eV at most, and only a higher one for 25. It found one for 1 of the 2 that had none.", "In 14 random cases with no spin in the narrower cells, VASP's r²SCAN+rVV10 gave the saddles' heights over their two ends within 0.008 eV of this program's on average (1.0% of their mean size), and 0.04 eV at worst."], "search": "The learned potential PET-MAD relaxed 56 starts, and then 32 changes to the lowest. The starts brought the free molecule down onto the layer or into a hole in it, or took its poses from the clean face, so a lower form may lie behind a barrier. Some were set aside, as one of the slab's atoms left its site (9 starts); it left the surface (1 start). Another learned potential relaxed the lowest again. DFT relaxed 5 of the proposed structures.", "reaction": "H2(g) → H2*", "its_energy_eV": {"covered": {"rev-vdW-DF2": -0.09, "r²SCAN+rVV10": -0.08, "optB88-vdW": -0.12, "RPBE": 0.02, "range": "0.14 eV, of values near zero (0.04 eV without RPBE)", "signs": "too near zero to tell"}, "clean": {"rev-vdW-DF2": -0.06, "r²SCAN+rVV10": -0.06, "optB88-vdW": -0.08, "RPBE": 0.02}}, "rise_from_the_clean_face_eV": {"rev-vdW-DF2": -0.03, "r²SCAN+rVV10": -0.02, "optB88-vdW": -0.04, "RPBE": 0.0, "range": "0.04 eV, of values near zero (0.02 eV without RPBE)", "signs": "too near zero to tell"}, "in_rev-vdW-DF2": {"bonded": "it lies clear of the slab", "bonded_on_the_clean_face": "no bond to the slab", "bonds_to_the_slab_Å": "none, and the nearest contact is 3.88 Å", "own_bonds_Å": {"H1–H2": 0.75}, "bader_charge_e": 0.01, "bader_charges_e": {"H1": 0.01, "H2": 0.0}, "work_function_eV": {"the_layer_alone": 6.63, "with_it": 6.61}, "wavenumbers_cm-1": "61 138 169 181 250 4282", "to_the_nearest_spectators_Å": ["H1–F(l) 2.90", "H2–F(l) 2.99", "H1–F(l) 3.02"], "structure_Å": "H1 0.00 0.00 2.30; H2 -0.75 -0.05 2.35; F(l) 0.57 1.98 0.25; F(l) -2.10 -0.80 -0.21; F(l) 0.33 -1.72 -0.16"}, "notes_on_the_results": {"doubts": ["H2*, with the layer, moves an atom of the slab by about 1.38 Å, so it doesn't simply lie on the face as that was cut."]}, "run_times": ["a search for a fragment's layers with the learned potential PET-MAD (113 atoms): 2,383 s on 16 vCPUs (AMD EPYC).", "anneals by molecular dynamics, and relaxations with a learned potential, and not DFT (105 atoms): 128 s on one shared H100.", "relaxations with a learned potential, and not DFT, 2 runs (105 to 107 atoms): 2 to 4 s each on one shared H100.", "rev-vdW-DF2 relaxation of a slab in our DFT code, 9 runs (105 to 107 atoms): 60 to 391 s each on 16 vCPUs (AMD EPYC, Intel Xeon).", "rev-vdW-DF2 single point on a slab in our DFT code, with a search for lower electronic states, 3 runs (105 to 107 atoms): 41 to 460 s each on 16 vCPUs (AMD EPYC, Intel Xeon).", "a search for a fragment's poses with the learned potential PET-MAD (86 atoms): 152 s on 16 vCPUs (AMD EPYC).", "a search for a fragment's poses among spectators with the learned potential PET-MAD (107 atoms): 403 s on 16 vCPUs (Intel Xeon).", "r²SCAN+rVV10 single point on a slab in our DFT code, with a search for lower electronic states, 2 runs (105 to 107 atoms): 104 to 114 s each on 16 vCPUs (AMD EPYC).", "optB88-vdW single point on a slab in our DFT code, with a search for lower electronic states, 2 runs (105 to 107 atoms): 36 to 40 s each on 16 vCPUs (AMD EPYC).", "RPBE single point on a slab in our DFT code, with a search for lower electronic states, 2 runs (105 to 107 atoms): 29 to 41 s each on 16 vCPUs (AMD EPYC).", "rev-vdW-DF2 force constants of an adsorbate by finite differences in our DFT code (107 atoms): 234 s on 16 vCPUs (AMD EPYC)."]}